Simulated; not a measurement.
{"formula": "Mg3Ag2Zn5", "space_group": "P-1", "property": "Bader charges", "method": {"name": "r²SCAN, with Bader's analysis of the density", "program": "our DFT code", "known_error": "In our tests on over 100 crystals, our DFT code's and VASP's mean charges of an element differed by 0.01 e in the median, and by about 0.3 e at most, in perchlorates, where our DFT code's match a calculation with all the electrons."}, "notes": ["Sites are numbered by element in the order of the structure's list, and are given only where an element's atoms differ by 0.05 e or more.", "A Bader charge is not an oxidation state: in a salt it's usually smaller, and in an alloy it also counts how the atoms share the space.", "Our own script averages the atoms' charges, and gives any maximum of the density on a bond between two like atoms of a non-metal or metalloid to those atoms.", "Electrons between the atoms, as in an electride, count as an atom's unless the density has a maximum there."], "structure": {"cell": {"a": 6.803, "b": 7.434, "c": 7.992, "alpha": 117.98, "beta": 106.2, "gamma": 94.06}, "sites": [["Mg", "2i", 0.1731, 0.4639, 0.2714], ["Mg", "2i", 0.2314, 0.9864, 0.5436], ["Mg", "2i", 0.2991, 0.7781, 0.116], ["Ag", "2i", 0.1182, 0.3319, 0.8698], ["Ag", "2i", 0.4403, 0.2341, 0.4379], ["Zn", "2i", 0.0281, 0.0427, 0.1859], ["Zn", "2i", 0.0988, 0.3475, 0.5393], ["Zn", "2i", 0.2632, 0.7406, 0.7249], ["Zn", "2i", 0.354, 0.1175, 0.0358], ["Zn", "2i", 0.4626, 0.4947, 0.8265]], "relaxed_in": "r²SCAN", "starting_structure": "a calculated one from the Alexandria database"}, "values": {"mean_charges_e": {"Mg": 1.54, "Ag": -1.28, "Zn": -0.41}, "charges_of_unlike_sites_e": {"Ag1": -1.32, "Ag2": -1.24, "Zn1": -0.41, "Zn2": -0.56, "Zn3": -0.41, "Zn4": -0.24, "Zn5": -0.45}, "mean_basin_volumes_Å3": {"Mg": 6.8, "Ag": 27.7, "Zn": 18.2}}, "ground_state": {"method": "r²SCAN", "program": "our DFT code", "energy_above_hull_meV_per_atom": 44, "magnetic_order": "none"}, "run_times": {"this_property": ["Our DFT code, r²SCAN single point with Bader charges (20 atoms, 324 k-points): 46 s on 16 vCPUs (AMD EPYC)."]}}